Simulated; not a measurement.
{"formula": "RbOH", "space_group": "Cmc2_1", "property": "piezoelectric response", "method": {"name": "r²SCAN, from the Berry phases and stresses of strained cells, the Born charges and the vibrations at Γ, at 0 K", "program": "dft", "known_error": "In our tests of r²SCAN on three crystals like wurtzite, d₃₃ was 2 to 20% from the measured one, and a soft crystal's coefficients, or those whose electrons' and atoms' parts largely cancel, can be much further off."}, "notes": ["The H nuclei's zero-point motion is left out, and can change the response greatly where a hydrogen bond is short or a group of atoms turns easily.", "The coefficients are the independent ones of one domain, in Voigt's notation, with x along a and y in the plane of a and b. e is for a held strain, and d for a free crystal. Both change sign in the inverted crystal.", "The remaining notes are on the crystal's structure and ground state.", "The gap in r²SCAN is typically 20 to 30% too narrow, by our tests."], "caution": "Some of these results are doubtful; see the notes after them.", "structure": {"cell": {"a": 4.121, "b": 10.845, "c": 4.217}, "sites": [["Rb", "4a", 0, 0.1381, 0], ["O", "4a", 0, 0.3995, 0.0232], ["H", "4a", 0, 0.4656, 0.8678]], "relaxed_in": "r²SCAN", "starting_structure": "a calculated one from the Materials Project"}, "values": {"largest_longitudinal_e_C_per_m2": 0.11, "largest_longitudinal_d_pC_per_N": 7.5, "largest_shear_d_pC_per_N": 11.5, "size_of_hydrostatic_d_pC_per_N": 3.0, "largest_longitudinal_g_mV_m_per_N": 93.3, "largest_thickness_coupling_k2_percent": 0.4, "largest_shear_thickness_coupling_k2_percent": 1.6, "largest_clamped_film_e31f_C_per_m2": 0.26, "largest_harvesting_figure_GPa": 0.87, "e_C_per_m2": {"e15": -0.1, "e24": -0.04, "e31": 0.05, "e32": 0.21, "e33": -0.11}, "d_pC_per_N": {"d15": -4.8, "d24": -2.6, "d31": 2.4, "d32": 8.1, "d33": -7.5}, "elastic_constants_GPa": {"C11": 51.1, "C12": 10.4, "C13": 20.8, "C22": 41.2, "C23": 19.7, "C33": 42.3, "C44": 15.5, "C55": 21.2, "C66": 6.1}}, "ground_state": {"method": "r²SCAN", "program": "dft", "energy_above_hull_meV_per_atom": 0, "magnetic_order": "none"}, "notes_on_the_results": {"notes": ["The longitudinal e is largest in size along c, at −0.11 C/m². Of that, +0.07 comes from the electrons with the atoms held, and −0.18 from the atoms' shifts, to which the vibration at 143 cm⁻¹ (80% O and 17% Rb, by kinetic energy) gives −0.23.", "A plate's most nearly longitudinal thickness vibration has a coupling k² of up to 0.4%, with the plate's normal along c. Along it, the static permittivity with the cell held is 8.8, and the stiffness against stretching is 42 GPa. A shear thickness vibration's k² is up to 1.6%, with the normal along (x, y, z) = (0.00, 0.65, 0.76). Its motion is along (x, y, z) = (0.00, 0.75, −0.66), with an e of 0.12 C/m² in size and a stiffness at zero field of 11.1 GPa. The static permittivity along that normal is 8.5.", "In a film that its substrate holds in the plane, the transverse coefficient e₃₁,f, which is the charge on its faces for a stretch in the plane, is up to 0.26 C/m² in size, with the film's normal along c. With that normal, e₃₁,f is +0.26 C/m² for a stretch along (x, y, z) = (0.00, 1.00, 0.00), against +0.10 for one across that. Of the +0.26, +0.03 comes from the electrons with the atoms held, and +0.23 from the atoms' shifts. The harvesting figure e₃₁,f²/ε is up to 0.87 GPa, with the normal along c, where the film's relative permittivity is 8.8.", "In size, the largest longitudinal d is 7.5 pC/N, along c. The largest voltage coefficient g of a plate with electrodes on its faces, which is d over the free crystal's permittivity, both along its normal, is 93.3 mV m/N, along c. The largest shear coefficient of any cut is 11.5 pC/N in size, with the field along (x, y, z) = (0.00, 0.61, 0.80), and the shear in a plane that contains the field. The hydrostatic coefficient, which is the polarisation that an equal pressure on all sides gives, is 3.0 pC/N in size. For a field along the polar axis, in whichever sense gives the larger result, the least of the three principal strain coefficients is −7.5 pC/N.", "Without the outer atoms of its molecular groups or complex anions, the crystal is within 0.2 Å of having an inversion centre. So the effect rests on the orientation that those have here."]}, "run_times": {"this_property": ["r²SCAN DFPT Γ-point phonons, permittivity and Born charges with their ground state (6 atoms, 120 k-points, further k-points of its own for the field's response): 11 s on 16 vCPUs (AMD EPYC).", "r²SCAN single point with Berry-phase polarisation, 7 runs (6 atoms, 6×6×6 k-mesh): 6 to 9 s each on 4 vCPUs (AMD EPYC), summing to 56 s.", "Together these used 6.7 vCPU-minutes."]}}